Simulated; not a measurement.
{"formula": "CaCo2Si4O12", "space_group": "C2", "property": "magnetic ordering temperature, exchange couplings and magnons", "method": {"name": "r²SCAN+U (U = 2.3 eV on Co) fit to collinear orders' energies, with a classical Monte Carlo", "program": "The DFT code and UppASD 6.0.2", "known_error": "On oxides and fluorides with a U it was mostly too low, and came within a quarter of the measured ordering temperature for 7 of 9 in our first test but only 1 of 11 in a second, where it gave 0.1 to 2 times the measured one, and it was far too high for a ferromagnetic iodide."}, "notes": ["These values belong to the calculated collinear order, which may well not be the real one, and another order would have others.", "The couplings are from the energies of collinear orders, with the relaxed crystal held. 15 runs were made, in cells of up to 38 atoms. The k-meshes have 24 to 45 points.", "The model leaves out anisotropy, which can hold a collinear order against a small gain.", "The Curie–Weiss temperature is much rougher than an ordering temperature, and can have the wrong sign where couplings compete.", "A coupling's neighbours are the number of such pairs that an atom of its first site has, on average.", "With the same couplings, quantum spins S would have mean-field and Curie–Weiss temperatures (S + 1)/S times as large as these classical ones.", "With a U the couplings and magnons may still be too strong. Classical spins order too low, which can hide that in the temperature.", "An element's sites are numbered as they come in the structure.", "The remaining notes are on the crystal's structure and ground state.", "In our tests on oxides, the gap in r²SCAN with a U missed measured ones by 0.5 eV on average, and was about as often too wide as too narrow.", "r²SCAN+U can choose the wrong magnetic order, or give one to a crystal that really has none."], "caution": "Some of these results are doubtful; see the notes after them.", "structure": {"cell": {"a": 9.598, "b": 8.795, "c": 5.267, "beta": 107.02}, "sites": [["Ca", "2a", 0, -0.0012, 0], ["Co", "2a", 0, 0.4107, 0], ["Co", "2b", 0, 0.2102, 0.5], ["Si", "4c", 0.2087, 0.7095, 0.0182], ["Si", "4c", 0.2093, 0.889, 0.5254], ["O", "4c", 0.1135, 0.2172, 0.889], ["O", "4c", 0.1139, 0.3726, 0.3773], ["O", "4c", 0.1345, 0.0532, 0.4419], ["O", "4c", 0.1447, 0.8175, 0.7546], ["O", "4c", 0.15, 0.5402, 0.9626], ["O", "4c", 0.1495, 0.7948, 0.2434]], "relaxed_in": "r²SCAN+U (U = 2.3 eV on Co)", "starting_structure": "a calculated one from the Alexandria database"}, "values": {"curie_temperature_K": null, "mean_field_temperature_K": null, "curie_weiss_temperature_K": -79, "model_keeps_the_order": false, "magnon_bandwidth_meV": null, "mean_spins_with_what_they_induce_μB": {"Co1": 4.0, "Co2": 4.0}, "chief_couplings": [{"pair": "Co1–Co2", "distance_Å": 3.17, "neighbours": 2, "spins": "opposed", "J_meV": -4.4}, {"pair": "Co1–Co2", "distance_Å": 5.43, "neighbours": 2, "spins": "opposed", "J_meV": -2.93}, {"pair": "Co1–Co2", "distance_Å": 6.66, "neighbours": 2, "spins": "opposed", "J_meV": -0.05}, {"pair": "Co1–Co1", "distance_Å": 5.27, "neighbours": 2, "spins": "parallel", "J_meV": -0.15}, {"pair": "Co1–Co1", "distance_Å": 6.51, "neighbours": 4, "spins": "parallel", "J_meV": -1.96}, {"pair": "Co2–Co2", "distance_Å": 5.27, "neighbours": 2, "spins": "parallel", "J_meV": -0.26}, {"pair": "Co2–Co2", "distance_Å": 6.51, "neighbours": 4, "spins": "parallel", "J_meV": -0.7}]}, "ground_state": {"method": "r²SCAN+U", "program": "dft", "energy_above_hull_meV_per_atom": 73, "magnetic_order": "ferrimagnetic", "kind_of_order_is_decided_in_this_method": false}, "notes_on_the_results": {"notes": ["They are fitted to E = −Σ J e·e over pairs of unit vectors, so a positive J favours parallel spins. There are 7 couplings, out to 6.7 Å, which take in those of longer bonds. The fit misses the energies by 0.05 meV per spin, where those energies span 15 meV per spin.", "All of one atom's couplings add up to: Co1 +6.64, Co2 +11.5 meV. In such a sum each counts as positive where it favours this order. In the model, parallel spins lie 15 meV per spin above this order, with the structure held.", "Cooled in UppASD, the model ends in a spiral or canted state, 0.70 meV per spin below this order. That gain is 13.4% of the cooled state's energy. In that state the Co1–Co2 pairs at 5.43 Å that are opposed in this order have a mean cosine of −0.45, and the Co1–Co1 pairs at 6.51 Å that are parallel in this order have a mean cosine of −0.31.", "In a classical Monte Carlo (UppASD) the cooled state orders at 13 K, against 40 K in mean field. Since that state isn't the collinear order that was calculated, neither of its temperatures is given as a value."]}, "run_times": {"this_property": ["r²SCAN+U single point, 2 runs (19 atoms, 45 k-points, spin-polarised): 24 to 26 s each on 4 vCPUs (AMD EPYC).", "r²SCAN+U single point, 13 runs (38 atoms, spin-polarised): from 15 s (24 k-points) to 27 s (30 k-points) on 16 vCPUs (AMD EPYC), summing to 4.7 min.", "UppASD, classical Heisenberg Monte Carlo temperature scan with the model's ground state (2 spins and 12 couplings per cell, supercells of some thousands of spins): 18 s on 16 vCPUs (AMD EPYC).", "Together these used 83 vCPU-minutes."]}}